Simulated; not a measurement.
{"formula": "Pb5S2I6", "space_group": "C2/m", "property": "relaxed structure and ground state", "method": {"name": "RPBE", "program": "dft", "in_general": "The crystal is relaxed with density functional theory in a plane-wave PAW code, using RPBE, a GGA functional, with spin. DFT starts from a learned potential's guess (PET-MAD or PET-OMat) where that lies near the starting structure, and from the starting structure too where the guess goes far. A few collinear magnetic orders are tried wherever a moment survives, and the relaxation keeps the starting symmetry unless such an order lowers it. All this is at 0 K, for perfectly ordered crystals, without zero-point energy, spin–orbit coupling, a Hubbard U or long-range dispersion forces.", "caveats": ["Spin–orbit coupling, which is left out, may narrow this gap. In our tests on 186 insulators with lead, pooled over methods from PBE and r²SCAN to hybrids and G₀W₀, it took 0.3 eV off the gap in the median, and up to 1.4."]}, "values": {"volume_Å3_per_atom": 47.56, "density_g_per_cm3": 5.0, "formation_energy_eV_per_atom": -0.618, "band_gap_eV": 1.83, "least_direct_gap_eV": 2.11, "magnetic_order": "none"}, "structure": {"cell": {"a": 16.945, "b": 4.651, "c": 15.993, "beta": 101.17}, "sites": [["Pb", "2a", 0, 0, 0], ["Pb", "4i", 0.1461, 0, 0.477], ["Pb", "4i", 0.229, 0, 0.7419], ["S", "4i", 0.2875, 0, 0.5928], ["I", "4i", 0.1418, 0, 0.1915], ["I", "4i", 0.4001, 0, 0.0777], ["I", "4i", 0.4024, 0, 0.3702]], "relaxed_in": "RPBE", "starting_structure": "a measured one from the Crystallography Open Database", "before_relaxation": {"space_group": "C2/m", "cell": {"a": 14.338, "b": 4.437, "c": 14.552, "beta": 98.04}, "sites": [["Pb", "2a", 0, 0, 0], ["Pb", "4i", 0.1266, 0, 0.4633], ["Pb", "4i", 0.2164, 0, 0.7606], ["S", "4i", 0.2803, 0, 0.5943], ["I", "4i", 0.1185, 0, 0.2043], ["I", "4i", 0.3637, 0, 0.064], ["I", "4i", 0.4266, 0, 0.3565]]}}, "measured": ["Measured at an unlisted temperature: a = 14.338 Å, b = 4.437 Å, c = 14.552 Å and β = 98.04° (Zeitschrift für Naturforschung B 25, 223, 1970; COD 7222854). The relaxed volume is 34.9% larger. In the measured cell, the relaxed fractional coordinates put the farthest atom 0.53 Å from its measured place. One Pb atom's 6 nearest I in the measured crystal lie at a mean of 3.19 Å, and in the relaxed one the same atoms lie at a mean of 3.34 Å. One Pb atom's 3 nearest S in the measured crystal lie at a mean of 2.75 Å, and in the relaxed one the same atoms lie at a mean of 2.84 Å. Either the calculation or the measurement may be at fault, since published coordinates are often much less sure than the cell."], "notes_on_the_results": {"notes": ["Relaxed Pb₅S₂I₆: space group C2/m, 13 atoms in the primitive cell, 47.56 Å³ per atom, 5.00 g/cm³", "Neighbours: Pb1 has 6 I (4 at 3.26 and 2 at 3.51 Å) [PbI₆ octahedron]. Pb2 has 3 S (1 at 2.73 and 2 at 2.90 Å) and 2 I at 3.58 Å. Pb3 has 1 S at 2.76 Å and 4 I (2 at 3.23 and 2 at 3.47 Å). S has 4 Pb (1 at 2.73, 1 at 2.76 and 2 at 2.90 Å). I1 has 3 Pb (2 at 3.23 and 1 at 3.51 Å). I2 has 2 Pb at 3.26 Å (91° apart). I3 has 4 Pb (2 at 3.47 and 2 at 3.58 Å).", "The strongest bonds, judged by their lengths, form layers, and the shortest contact between those is Pb–I at 4.58 Å.", "DFT ends in this structure from a learned potential's guess, which lay near the starting structure.", "Formation energy: −0.618 eV per atom, from fcc Pb (space group Fm-3m), orthorhombic S₈ (space group Fddd) and solid I₂ (space group Cmce).", "Magnetism: no moments survive from a start with parallel spins.", "Band gap (RPBE): 1.83 eV, indirect, from a point near k = (0, 0.2, 0) to the zone-boundary point k = (1, 0, 0). The least direct gap is 2.11 eV, at the zone-boundary point k = (1, 0, 0). Spin–orbit coupling, which is left out, may narrow this gap. In our tests on 186 insulators with lead, pooled over methods from PBE and r²SCAN to hybrids and G₀W₀, it took 0.3 eV off the gap in the median, and up to 1.4. Here k is in the reciprocal axes of the conventional cell."]}, "run_times": {"this_calculation": ["RPBE single point (13 atoms, 25 k-points, spin-polarised): 28 s on 4 vCPUs (Intel Xeon).", "RPBE relaxation, 2 runs (13 atoms, 25 k-points): 15 s (2 steps) and 60 s (12 steps) on 4 vCPUs (Intel Xeon).", "RPBE relaxation (13 atoms, 80 k-points, 2 steps): 11 s on 16 vCPUs (AMD EPYC).", "RPBE single point with band energies, 2 runs (13 atoms, 25 k-points, bands at 35 k-points): 27 to 29 s each on 4 vCPUs (Intel Xeon).", "Together these used 14 vCPU-minutes."]}}